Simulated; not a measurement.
{"film": "amorphous TiO₂", "gas": "Ar", "method": "Plane-wave PAW DFT in VASP 6.6.1, at Γ, in fixed periodic cells with one neutral molecule or atom of the gas. The learned potential PET-MAD-S 1.6, with D3, proposed the sites and paths, and chose the optimiser's steps. Any structure here was then relaxed on r²SCAN+rVV10's own forces, with a cutoff of 400 eV and VASP's standard PAW datasets for most non-metals. Those settings also gave the vibrations, and leave multiple bonds such as N₂'s about 1% too long. Energies are single points at those structures, with more accurate datasets and a cutoff of 600 eV, in r²SCAN+rVV10, rev-vdW-DF2, PBE0-D3(BJ) and r²SCAN. The last lacks long-range dispersion, and any of them may prefer another site or path than the first's. Spin is assumed to be absent. Energies have no zero-point or thermal term, unless they say so.", "cells": "The film is modelled by 6 periodic cells, with no surface, which were chosen from 8 for a low energy and a wide gap. First the learned potential PET-MAD-S 1.6 quenched them from the melt at a median of about 50 K/ps, with springs to keep hot anions from pairing. r²SCAN, in an earlier build of our DFT code, then aged each by keeping whichever of over 100 local disturbances lowered it, and r²SCAN+rVV10 relaxed it to zero stress. This case tried 5 of them, with their atoms relaxed again in VASP.", "check_against_measurements": "This case has no verdict of its own. r²SCAN+rVV10's medians, with zero-point energy, were compared with measurements by marks that were set beforehand. For He, Ne, H₂, O₂, Ar and N₂ in plain, melt-quenched amorphous SiO₂ they're 0.07 eV from silica glass's heats of solution on average, and five bind too strongly. That passes the mark of 0.1 eV, but is 64% of their mean size, so it shows little more than that they're small. SiO₂ of ordinary density that was built by bond switching does the same.", "known_errors": "These are in r²SCAN+rVV10, with percentages of the values' mean size. A case's cells scatter by 0.12 eV (33%) on average, as a standard deviation, so a median of five is itself rough. In cells of 22 films, nearly all of light elements, eight k-points, relaxing at the final settings, or single points in a second code (our DFT code) each moved the value by at most 0.006 eV (under 2%) on average, as did eight copies of the cell with one molecule, in the learned potential. A harder search from another seed found a site more than 0.05 eV lower in 1 of 30 cells, by 0.38 eV (57% of that one).", "film_alone": {"atoms_in_a_cell": {"O": 72, "Ti": 36}, "density_g_per_cm3": 3.84, "median_gap_at_Γ_eV": {"r²SCAN+rVV10": 3.0, "rev-vdW-DF2": 2.62, "PBE0-D3(BJ)": 4.96, "r²SCAN": 2.99}}, "definitions": "A cell's energy of solution is that of moving one molecule or atom from the vacuum to the lowest site found in that cell, and is negative where it binds. The gas has to stay whole, with no new covalent bond, though it may bind to a metal's ion, and H₂O, NH₃, HF and H₂ to any cation. The potential relaxed it from dozens of starts in each cell, and r²SCAN+rVV10 from the lowest few of those. A real film also has rare sites that cells so small lack, which could hold the first of a gas more tightly. The gas's vibrations are harmonic, with the film held. One whose force constant is negative or under 0.05 eV/Å² is listed as soft, and is raised to that wherever it's used. The film's strain energy is that of its atoms as they stand, with the gas taken away, minus the relaxed film's. Two of the film's atoms count as bonded up to 0.33 Å beyond their covalent radii's sum, but not a metal to a metal, Si or Ge, nor two cations that only share an edge. A bond is listed as broken or made only if their distance also changes by more than 0.5 Å.", "cells_with_a_value": 5, "median_energy_of_solution_eV": {"r²SCAN+rVV10": 1.04, "rev-vdW-DF2": 1.21, "PBE0-D3(BJ)": 1.04, "r²SCAN": 1.36}, "methods_with_dispersion_agree": {"on_the_sign": true, "spread_eV": 0.17, "as_a_percent_of_r²SCAN+rVV10's": 16}, "r²SCAN+rVV10's_median_with_the_gas's_zero-point_energy_eV": 1.07, "by_cell": {"cell 1": {"energy_above_the_free_gas_eV": {"r²SCAN+rVV10": 0.85, "rev-vdW-DF2": 1.04, "PBE0-D3(BJ)": 0.87, "r²SCAN": 1.17}, "r²SCAN+rVV10": {"zero-point_energy_above_the_free_gas's_eV": 0.03, "gas's_wavenumbers_per_cm": [90, 130, 220], "nearest_contacts_Å": "Ar···O 2.58, Ar···O 2.68, Ar···O 2.82, Ar···O 2.94, Ar···O 2.97, Ar···O 3.02", "gas's_Bader_charge": -0.01, "from_its_centre_to_the_untouched_film's_nearest_atom_Å": 1.79, "film's_largest_move_Å": "O 1.06", "film's_strain_energy_eV": 0.54, "film's_bonds_changed": {"broken": {"Ti–O": 2}, "made": {"Ti–O": 2}}, "film's_atoms_within_4_Å_of_that_centre": "O -0.66 -0.22 -2.48; O 0.67 -1.40 2.18; O 1.99 1.99 -0.23; O -2.03 -0.77 1.99; O 1.19 1.27 2.41; O -2.83 1.05 0.17; O -0.38 2.95 0.90; O 2.89 -0.10 -1.61; Ti -0.28 -0.37 3.28; Ti -0.55 -1.96 -2.71; O 2.08 -2.69 0.08; Ti 2.29 -1.99 1.74; O -1.49 2.64 -1.76; Ti 2.96 1.44 1.38; O -1.11 -3.20 1.14; O 3.22 -0.35 1.59; Ti -1.55 1.23 -3.07; O -0.69 -3.32 -1.36; O 1.32 -2.36 -2.50; O -1.27 1.32 3.28; Ti -3.02 0.85 2.08; Ti 1.05 3.62 0.02; Ti -2.30 2.99 -0.11; Ti 0.06 2.54 2.85"}}, "cell 2": {"energy_above_the_free_gas_eV": {"r²SCAN+rVV10": 0.38, "rev-vdW-DF2": 0.52, "PBE0-D3(BJ)": 0.42, "r²SCAN": 0.7}, "r²SCAN+rVV10": {"zero-point_energy_above_the_free_gas's_eV": 0.03, "gas's_wavenumbers_per_cm": [60, 160, 180], "nearest_contacts_Å": "Ar···O 2.78, Ar···O 2.84, Ar···O 2.87, Ar···O 2.89, Ar···O 2.95, Ar···O 2.96", "gas's_Bader_charge": -0.01, "from_its_centre_to_the_untouched_film's_nearest_atom_Å": 2.5, "film's_largest_move_Å": "O 0.29", "film's_strain_energy_eV": 0.2, "film's_bonds_changed": "none", "film's_atoms_within_4_Å_of_that_centre": "O -1.42 0.22 2.38; O 2.67 -0.28 -0.95; O -0.82 -0.06 -2.74; O -2.38 -1.47 -0.71; O 1.45 2.58 -0.08; O 2.19 1.03 1.71; O 0.27 -2.47 -1.98; Ti -1.48 -1.71 -2.24; Ti 2.89 1.37 -0.13; O 1.28 -1.23 2.75; O -2.11 2.51 0.60; Ti -2.52 -2.25 0.91; Ti -0.39 -0.97 3.34; O -0.93 -3.44 0.30; Ti -1.99 1.87 2.31; O -0.21 2.69 2.53; O -1.50 -2.32 2.56; O -1.55 2.69 -2.23; Ti 1.55 2.87 2.01; O -3.39 1.20 -1.47; Ti -2.40 1.14 -2.98"}}, "cell 3": {"energy_above_the_free_gas_eV": {"r²SCAN+rVV10": 1.17, "rev-vdW-DF2": 1.28, "PBE0-D3(BJ)": 1.28, "r²SCAN": 1.52}, "r²SCAN+rVV10": {"zero-point_energy_above_the_free_gas's_eV": 0.03, "gas's_wavenumbers_per_cm": [150, 170, 240], "nearest_contacts_Å": "Ar···O 2.58, Ar···O 2.67, Ar···O 2.78, Ar···O 2.80, Ar···O 2.84, Ar···O 2.89", "gas's_Bader_charge": -0.03, "from_its_centre_to_the_untouched_film's_nearest_atom_Å": 2.3, "film's_largest_move_Å": "O 0.28", "film's_strain_energy_eV": 0.41, "film's_bonds_changed": "none", "film's_atoms_within_4_Å_of_that_centre": "O 0.24 2.03 1.58; O -0.88 -2.43 -0.67; O -1.01 -0.53 -2.53; O 1.95 0.02 -2.00; O 0.27 -2.16 1.82; O -2.08 1.96 -0.41; O 2.65 -0.59 1.35; O -2.39 -1.04 1.66; Ti 2.20 1.27 1.79; O 2.84 1.35 -0.04; Ti -1.37 -2.63 1.15; Ti 0.78 -1.09 -2.94; Ti -0.60 3.19 0.31; O 0.81 3.05 -0.87; Ti -2.20 1.04 -2.19; Ti 3.19 -0.54 -0.54; O 2.38 -2.25 -0.51; O -3.10 -0.49 -1.17; O 1.13 0.52 3.17; Ti 1.99 -2.46 1.42; Ti -2.25 -2.14 -1.72; O -2.38 1.54 2.32; O -0.99 2.24 -2.83; Ti -0.54 1.76 3.27; O 0.93 -2.79 -2.58"}}, "cell 4": {"energy_above_the_free_gas_eV": {"r²SCAN+rVV10": 1.04, "rev-vdW-DF2": 1.21, "PBE0-D3(BJ)": 1.04, "r²SCAN": 1.36}, "r²SCAN+rVV10": {"zero-point_energy_above_the_free_gas's_eV": 0.03, "gas's_wavenumbers_per_cm": [140, 180, 220], "nearest_contacts_Å": "Ar···O 2.63, Ar···O 2.65, Ar···O 2.69, Ar···O 2.70, Ar···Ti 2.82, Ar···O 2.88", "gas's_Bader_charge": -0.01, "from_its_centre_to_the_untouched_film's_nearest_atom_Å": 2.34, "film's_largest_move_Å": "O 0.30", "film's_strain_energy_eV": 0.39, "film's_bonds_changed": "none", "film's_atoms_within_4_Å_of_that_centre": "O 1.92 0.82 1.60; O 0.20 -2.40 1.10; O -2.36 0.98 0.82; O 1.31 0.01 -2.37; Ti -2.75 -0.08 -0.62; O -1.91 0.84 -1.98; O -2.27 -1.84 -0.39; O 1.33 2.57 -0.72; Ti -0.37 0.27 -3.01; O 2.78 -1.56 0.42; Ti 2.43 2.26 0.60; O 0.81 -0.83 3.20; Ti 2.50 -0.76 2.19; O -0.86 -1.58 -3.04; Ti -1.33 -3.38 0.59; Ti 1.81 -3.19 0.56; O -0.22 2.30 -2.99; O -1.87 -2.21 2.45; O -1.84 3.34 -0.43; O 3.63 1.11 -0.69; Ti 3.00 0.53 -2.45; O 1.75 -3.21 -1.39; Ti -2.57 2.74 1.10"}}, "cell 5": {"energy_above_the_free_gas_eV": {"r²SCAN+rVV10": 1.14, "rev-vdW-DF2": 1.28, "PBE0-D3(BJ)": 1.16, "r²SCAN": 1.47}, "r²SCAN+rVV10": {"zero-point_energy_above_the_free_gas's_eV": 0.03, "gas's_wavenumbers_per_cm": [130, 200, 210], "nearest_contacts_Å": "Ar···O 2.61, Ar···O 2.68, Ar···O 2.75, Ar···O 2.78, Ar···O 2.83, Ar···O 2.88", "gas's_Bader_charge": -0.02, "from_its_centre_to_the_untouched_film's_nearest_atom_Å": 2.11, "film's_largest_move_Å": "O 0.53", "film's_strain_energy_eV": 0.5, "film's_bonds_changed": "none", "film's_atoms_within_4_Å_of_that_centre": "O 1.13 -2.02 1.21; O 0.32 0.47 -2.62; O 2.08 1.44 -1.07; O -1.58 2.19 0.68; O -2.64 -0.92 -0.41; O -1.68 0.49 2.28; Ti -2.77 0.63 0.74; O 1.32 2.19 1.57; O 0.85 -2.09 -1.98; O 2.86 -1.24 -0.42; Ti -0.54 2.00 2.40; Ti 1.64 -2.70 -0.45; O -1.50 -2.20 1.99; Ti 0.92 2.10 -2.49; Ti 0.34 -2.30 2.73; Ti 0.23 -1.18 -3.38; O 0.64 0.93 3.47; O -3.08 1.55 -1.19; Ti 3.59 0.36 -1.03; O -1.63 -1.29 -3.12; O -0.87 2.80 -2.36; Ti 2.34 2.96 0.24; Ti -2.83 -2.41 0.72; Ti -1.94 3.16 -0.94; O 3.09 0.24 2.45; O 0.20 -3.98 -0.16"}}}, "run_times": ["r²SCAN+rVV10 relaxation and vibrations of the free gas, in VASP (1 atoms): 98 s on 16 vCPUs (Intel Xeon).", "single points in r²SCAN+rVV10, then rev-vdW-DF2, then r²SCAN, then PBE0-D3(BJ), in VASP, 16 runs (1 to 109 atoms): 177 to 8,288 s each on 16 vCPUs (AMD EPYC, Intel Xeon).", "r²SCAN+rVV10 relaxation of the film alone, in VASP, 12 runs (108 atoms): 381 to 2,773 s each on 16 vCPUs (AMD EPYC, Intel Xeon).", "the search for sites and paths with the learned potential PET-MAD-S 1.6, 5 runs (109 atoms): 2,952 to 11,993 s each on 16 vCPUs (AMD EPYC, Intel Xeon).", "r²SCAN+rVV10 relaxation of the gas at a site, in VASP, 11 runs (109 atoms): 318 to 1,266 s each on 16 vCPUs (AMD EPYC, Intel Xeon).", "r²SCAN+rVV10 search for the saddle at a top, in VASP, 43 runs (109 atoms): 583 to 6,653 s each on 16 vCPUs (AMD EPYC, Intel Xeon).", "r²SCAN+rVV10 relaxations from both sides of the highest top, in VASP, 5 runs (109 atoms): 1,536 to 8,980 s each on 16 vCPUs (AMD EPYC, Intel Xeon).", "single points in r²SCAN+rVV10, in VASP, 10 runs (108 atoms): 440 to 734 s each on 16 vCPUs (AMD EPYC, Intel Xeon).", "r²SCAN+rVV10 vibrations of the gas in the held film, in VASP, 10 runs (109 atoms): 593 to 1,725 s each on 16 vCPUs (AMD EPYC, Intel Xeon)."]}